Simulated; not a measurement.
{"formula": "BaSi(AsO4)2", "space_group": "C2/m", "property": "spin–orbit splittings at the band edges", "method": {"name": "r²SCAN with spin–orbit coupling", "program": "dft", "known_error": "In our tests on 11 semiconductors with no atom heavier than tellurium, r²SCAN's split-off energies were typically 5% under the measured ones (in Carrier and Wei, arXiv:cond-mat/0403409), while its gaps are usually too narrow, and its spin splittings have had only one test against measurement (Sakano et al., arXiv:1205.3005)."}, "notes": ["The bands, and so the gap, were made self-consistent with spin–orbit coupling, with no atom moved.", "The crystal has an inversion, which with time reversal keeps every level twofold, so no band's spins are split.", "Coordinates of k are in the reciprocal axes of the conventional cell.", "The remaining notes are on the crystal's structure and ground state.", "The gap in r²SCAN is typically 20 to 30% too narrow, by our tests."], "structure": {"cell": {"a": 8.02, "b": 5.197, "c": 7.739, "beta": 94.76}, "sites": [["Ba", "2a", 0, 0, 0], ["Si", "2c", 0, 0, 0.5], ["As", "4i", 0.3687, 0, 0.6878], ["O", "4i", 0.2176, 0, 0.5252], ["O", "4i", 0.3178, 0, 0.8915], ["O", "8j", -0.0062, 0.2377, 0.668]], "relaxed_in": "r²SCAN", "starting_structure": "a calculated one from the Open Quantum Materials Database"}, "values": {"r²SCAN_gap_without_the_coupling_eV": 4.38, "r²SCAN_gap_with_the_coupling_eV": 4.38, "valence_top_at": "zone-boundary point k = (1, 0, 0)", "conduction_bottom_at": "Γ", "valence_spin_splitting_meV": 0, "valence_spin_splitting_coefficient_α_eV_Å": 0, "conduction_spin_splitting_meV": 0, "conduction_spin_splitting_coefficient_α_eV_Å": 0}, "ground_state": {"method": "r²SCAN", "program": "dft", "energy_above_hull_meV_per_atom": 42, "magnetic_order": "none"}, "notes_on_the_results": {"notes": ["Without the coupling, neither edge is a threefold level that lies clear of the other bands, so no split-off energy is given."]}, "run_times": {"this_property": ["r²SCAN+SOC single point with band energies (12 atoms, 64 k-points, with a search for the band edges over many further k-points): 13 s on 16 vCPUs (AMD EPYC)."]}}